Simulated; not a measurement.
{"formula": "KNaNdTaO5", "space_group": "P4/nmm", "property": "Seebeck coefficient against doping and temperature", "of": {"carriers": "holes"}, "method": {"name": "Boltzmann equation at a constant relaxation time, on r²SCAN's bands with spin–orbit coupling", "program": "VASP 6.6.1 and BoltzTraP2 26.3.1", "known_error": "In our only tests with gaps over 1 eV in r²SCAN, on three oxides and TiCoSb, whose gaps reach 2.2 eV, it fell short of all 14 measured coefficients, typically by a third."}, "notes": ["The bands are VASP's, with its own PAW files, since our DFT code can't give spin–orbit coupling with the PAW files that we made to hold 4f in the core. So their gap without the coupling can differ from the ground state's.", "BoltzTraP2 interpolated the bands from 67 k-points that symmetry leaves distinct, and misses further points near the edges by about 1 meV.", "Each mass is that of one parabolic band with as many holes and the same conductivity or Seebeck coefficient.", "While one sign of carrier conducts, the coefficient depends on how the relaxation time changes with energy, and not on its length. The second set of values has scattering in proportion to the density of states, which in doped crystals missed measurements by more, nearly always falling short, and sometimes had the wrong sign.", "The highest power factor is sought among the dopings of 10¹⁷ to 10²¹ per cm³ that give the coefficient the carriers' own sign, and leave the Fermi level within 0.5 eV of the gap.", "Doping only moves the Fermi level in the static crystal's bands, which is crude at 10²¹ per cm³. Phonon drag and polarons are left out, and whether the crystal can be so doped or so heated isn't calculated.", "The remaining notes are on the crystal's structure and ground state.", "Nd is calculated as trivalent, with its 4f electrons held in the core, so their moment and levels are left out. Its PAW file is pslibrary's, regenerated with an added f projector that was set by agreement with VASP.", "The gap in r²SCAN is usually too narrow, but the 4f levels that are left out, above all Pr's and Tb's, can really lie inside a wide gap, and make the real one narrower still.", "The ground state's values with spin–orbit coupling are our DFT code's without it, plus the changes that VASP finds in r²SCAN, since our DFT code can't add it with our PAW files that hold 4f electrons in the core."], "caution": "Some of these results are doubtful; see the notes after them.", "values": {"net_doping_per_cm3": [1e+18, 1e+19, 1e+20, 1e+21], "seebeck_coefficient_microvolt_per_K": {"300 K": [604, 406, 209, 53], "600 K": [679, 481, 285, 116], "900 K": [734, 536, 340, 159]}, "seebeck_coefficient_with_scattering_by_density_of_states_microvolt_per_K": {"300 K": [588, 389, 191, 6], "600 K": [640, 442, 243, 53], "900 K": [681, 483, 285, 95]}, "seebeck_coefficient_by_axis_microvolt_per_K": {"a": {"300 K": [604, 406, 209, 53], "600 K": [679, 481, 284, 116], "900 K": [734, 536, 339, 158]}, "c": {"300 K": [645, 453, 331, 339], "600 K": [981, 791, 592, 343], "900 K": [1069, 874, 673, 455]}}, "conductivity_over_relaxation_time_1e18_per_ohm_m_s": {"300 K": [0.014, 0.14, 1.4, 10], "600 K": [0.012, 0.12, 1.1, 9.1], "900 K": [0.0094, 0.093, 0.92, 7.8]}, "conductivity_over_relaxation_time_by_axis_1e18_per_ohm_m_s": {"a": {"300 K": [0.021, 0.21, 2.1, 15], "600 K": [0.018, 0.17, 1.7, 14], "900 K": [0.014, 0.14, 1.4, 12]}, "c": {"300 K": [8.4e-07, 8.2e-06, 6.9e-05, 0.0037], "600 K": [4.6e-06, 4.7e-05, 0.00052, 0.011], "900 K": [1.7e-05, 0.00018, 0.0018, 0.026]}}, "fermi_level_below_the_valence_band_top_eV": {"300 K": [-0.13, -0.07, 0.0, 0.13], "600 K": [-0.31, -0.19, -0.06, 0.11], "900 K": [-0.51, -0.33, -0.15, 0.07]}, "conductivity_mass_in_electron_masses": {"300 K": [2.0, 2.0, 2.0, 2.8], "600 K": [2.4, 2.4, 2.5, 3.1], "900 K": [3.0, 3.0, 3.1, 3.6]}, "seebeck_mass_in_electron_masses": {"300 K": [2.4, 2.3, 2.2, 1.8], "600 K": [2.1, 2.1, 2.1, 2.2], "900 K": [2.2, 2.2, 2.2, 2.2]}, "highest_power_factor_over_relaxation_time_1e10_W_per_m_K2_s": {"300 K": 6.3, "600 K": 13, "900 K": 20}, "doping_at_that_power_factor_per_cm3": {"300 K": 2e+20, "600 K": 5e+20, "900 K": 9e+20}, "seebeck_coefficient_at_that_power_factor_microvolt_per_K": {"300 K": 173, "600 K": 158, "900 K": 164}, "gap_of_these_bands_eV": 3.96}, "structure": {"origin_choice": 2, "cell": {"a": 5.742, "c": 8.246}, "sites": [["K", "2a", 0.75, 0.25, 0], ["Na", "2c", 0.25, 0.25, 0.2409], ["Nd", "2b", 0.75, 0.25, 0.5], ["Ta", "2c", 0.25, 0.25, 0.7431], ["O", "2c", 0.25, 0.25, 0.9664], ["O", "8j", 0.0201, 0.0201, 0.6726]], "relaxed_in": "r²SCAN", "starting_structure": "a calculated one from the Materials Project"}, "ground_state": {"method": "r²SCAN", "program": "our DFT code", "energy_above_hull_meV_per_atom": 0, "magnetic_order_without_4f_moments": "none"}, "notes_on_the_results": {"notes": ["The bands have a gap of 3.96 eV, against a gap of 3.96 eV without spin–orbit coupling. The 4f electrons of Nd are held in the core. That leaves out their moments, which would scatter the carriers, and their levels, which may lie in the gap and trap them.", "Within 0.3 eV of their top, the valence bands have maxima at Γ (one valley) and at X (2 valleys, 0.24 eV lower). Valleys with a barrier of under 15 meV between them count as one.", "The values without an axis are for grains of all orientations side by side. It can conduct under 5% as well along c as it does at best, so the coefficient there is of little use."]}, "run_times": {"this_property": ["VASP, r²SCAN single point, 2 runs (18 atoms): 3.3 min (36 k-points, light settings) and 6.2 min (72 k-points) on 4 vCPUs (AMD EPYC).", "VASP, r²SCAN single point with band energies (18 atoms, 36 k-points, bands at 85 k-points): 6.3 min on 16 vCPUs (AMD EPYC).", "VASP, r²SCAN+SOC single point with band energies, 3 runs (18 atoms, 36 k-points): from 11 min (bands at 3 k-points) to 23 min (bands at 24 k-points) on 16 vCPUs, summing to 55 min.", "BoltzTraP2, band interpolation and Boltzmann transport (18 atoms, 13 bands, 67 irreducible k-points): 7 s on 4 vCPUs (AMD EPYC).", "BoltzTraP2, band interpolation and search for valleys (18 atoms, 13 bands, 67 irreducible k-points): 3 s on 4 vCPUs (AMD EPYC).", "Together these used 17 vCPU-hours."]}}